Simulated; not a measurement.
{"formula": "YHf3Zr2N6", "space_group": "C2/m", "property": "orbital make-up of the electronic states", "method": {"name": "r²SCAN, with Löwdin's projections of the states", "program": "our DFT code", "known_error": "In our tests on 61 crystals, our DFT code and VASP agreed within 0.05 eV on a centre and 1 point on a share nine times in ten, but another choice of orbitals often changes a share by 10 to 60% of itself, and typically moves a centre by 0.1 eV, or by 0.3 for an early metal's d and 0.7 for a metal's p."}, "notes": ["Our DFT code projects the states on free atoms' orbitals, made orthogonal by Löwdin's method, and our own script averages over energy, so counts and shares are approximate.", "A shell's centre is the mean energy of the middle 80% of its filled states, over all its element's atoms, and its marks are the means around their 10% and 90% points. Its count includes its share of the bonds, so a formally empty shell has one too.", "What a shell has below the lowest energy that is counted, as in the 2s bands of N, O and F, is left out, so its count can be short.", "Energies are from the Fermi level, and states are counted down to −12 eV. A shell may have gaps between its marks, so its centre is a mean and needn't be a level. Weight in a distant band can pull a mark far out, and the centre too.", "Densities of states are of both spins, and are converged to about 5%, except beside narrow peaks and in dips. Those at the Fermi level are averaged over about 0.1 eV, so beside a steep edge they take in its tail.", "The rest of the states lies in shells that aren't named, such as most elements' outer s, or in no orbital, as between the atoms. Most metals' empty p shells aren't projected on, so their neighbours' counts and shares take in part of that weight.", "The d shell of Y is wide enough to take in part of the neighbours' states, so its weight in the filled states and at the Fermi level can be too high.", "These states are calculated without spin–orbit coupling, which would split Hf 5d."], "structure": {"cell": {"a": 14.234, "b": 3.241, "c": 6.535, "beta": 103.87}, "sites": [["Y", "2a", 0, 0, 0], ["Hf", "2c", 0, 0, 0.5], ["Hf", "4i", 0.3313, 0, 0.169], ["Zr", "4i", 0.3287, 0, 0.6589], ["N", "4i", 0.1609, 0, 0.5912], ["N", "4i", 0.1713, 0, 0.0768], ["N", "4i", 0.4982, 0, 0.2647]], "relaxed_in": "r²SCAN", "starting_structure": "a calculated one from the Alexandria database"}, "values": {"filled_shells": {"Y 4d": {"electrons_per_atom": 1.7, "centre_eV": -4.45, "lower_mark_eV": -6.8, "upper_mark_eV": -0.8}, "Hf 5d": {"electrons_per_atom": 2.2, "centre_eV": -4.9, "lower_mark_eV": -7.1, "upper_mark_eV": -0.9}, "Zr 4d": {"electrons_per_atom": 2.6, "centre_eV": -3.8, "lower_mark_eV": -6.8, "upper_mark_eV": -0.5}, "N 2p": {"electrons_per_atom": 4.1, "centre_eV": -5.3, "lower_mark_eV": -6.9, "upper_mark_eV": -3.6}}, "states_at_the_fermi_level_per_eV_per_atom": 0.26, "mean_states_per_eV_per_atom_in_ranges_from_the_fermi_level": {"−1.5 to 0 eV": 0.2, "−0.3 to 0 eV": 0.24, "0 to 0.3 eV": 0.31, "0 to 1.5 eV": 0.34}, "shares_at_the_fermi_level_percent": {"Zr 4d": 38, "Hf 5d": 33, "N 2p": 16, "Y 4d": 10, "the rest": 4}, "states_at_the_fermi_level_per_eV_per_atom_of_its_element": {"Y 4d": 0.31, "Hf 5d": 0.35, "Zr 4d": 0.6, "N 2p": 0.085}}, "ground_state": {"method": "r²SCAN", "program": "our DFT code", "energy_above_hull_meV_per_atom": 42, "magnetic_order": "none"}, "notes_on_the_results": {"notes": ["Within 1.5 eV of the Fermi level the density of states, per eV and atom and averaged over about 0.1 eV, is highest (0.39) at +1.40 eV. Within 1.5 eV of the Fermi level it is lowest (0.15) at the lower end of that range."]}, "run_times": {"this_property": ["Our DFT code, r²SCAN single point with density of states (12 atoms, 726 k-points, 4,851-point k-mesh for the density of states): 2.2 min on 16 vCPUs (Intel Xeon)."]}}